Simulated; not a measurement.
{"material": "monolayer Sb₂Te₃ on graphite", "family": "contacts to monolayer semiconductors", "design": {"channel": "Sb2Te3", "contact": "graphite", "face": null}, "system": "monolayer Sb₂Te₃ on graphite", "channel": "Sb₂Te₃", "contact": "graphite", "contact_structure": "Bernal", "contact_face": "(0001)", "method": "One unstrained sheet on a slab of the contact, relaxed in r²SCAN+rVV10 by our DFT code, with 0.1 eV of Gaussian smearing, from a structure that the learned potential PET-MAD had chosen and relaxed. The free sheet's HSE06 band edges, with spin–orbit shifts from r²SCAN in VASP, are placed by the electrostatic potential at the sheet's innermost atoms. The values are the cells' weighted mean.", "check_against_measurements": {"summary": "Against published spectra of 18 monolayers on clean conductors (such as those of Bruix et al.), hole barriers were 0.20 eV off (root mean square, and 0.64 at worst), and the change from one channel to another 0.13 eV off, while three monolayer transistors' electron barriers (Xing et al. and Liu et al.) were 0.16 to 0.63 eV under the calculated ones. The change from one contact to another is much less sure: in those spectra it was 0.23 eV off, no better than predicting no change (0.20), and in devices, mostly of thicker flakes that were calculated as one sheet, it was 0.34 eV off against 0.42, a gain that rests on one laboratory's series, with only 5 of 14 large calculated changes measured at half their size or more. One more measured contact gave no result, as its relaxation didn't settle. A later comparison, with one spectrum each of MoSSe, WSSe, PtTe₂, phosphorene, arsenene and PbI₂ (such as that of Sakano et al.), was worse: their hole barriers were 0.38 eV off (0.73 for phosphorene), and a change of channel 0.41 eV, against 0.73 for predicting none. Beyond those, only the dichalcogenides of Mo and W, PtSe₂, InSe and GaSe were compared. The other properties, the metallic compounds and most of the other contacts weren't.", "properties": {"electron barrier": {"bar": "missed, with an error of 0.23 eV in a change of contact in spectra, against 0.20 for predicting no change, though it met the bar in devices and, over all the spectra, for a change of channel", "least_change_taken_as_resolved": "0.45 eV"}, "hole barrier": {"bar": "missed, with an error of 0.23 eV in a change of contact in spectra, against 0.20 for predicting no change, though it met the bar in devices and, over all the spectra, for a change of channel", "least_change_taken_as_resolved": "0.45 eV"}}, "failed": {"a barrier's change between two contacts, against spectra": "an error in a change of 0.23 eV, against a bar of 0.40 and 0.20 for predicting no change, though it beat that against devices"}}, "limits": "This is an ideal, clean and static contact to an undoped sheet, unlike a metal that is evaporated straight onto one. The free sheet's edges are moved rigidly, which leaves out the contact's screening of the gap and the mixing of their states. Barriers read from transistors can be far lower. Only pure Fe, Co and Ni have spin, and no charge density wave is looked for. The sheet can shift one thin slab's work function by up to about 0.3 eV.", "definitions": "The electron barrier is the sheet's conduction edge less the Fermi level, and the hole barrier the Fermi level less its valence edge. The spacing is between the two facing planes of atoms. The work of separation parts the two without letting either relax.", "free_sheet": {"structure": "quintuple layer", "lattice_A": [4.263, 4.263], "ionisation_energy_eV": 5.16, "electron_affinity_eV": 4.426}, "values": {"electron_barrier_eV": 0.202, "hole_barrier_eV": 0.532, "work_function_of_slab_underside_eV": 4.336, "vacuum_level_change_on_adding_sheet_eV": 0.29, "rigid_work_of_separation_J_per_m2": 0.281, "spacing_between_outer_planes_A": 3.589}, "cells": [{"contact_thickness": "3 layers", "contact_strains": [0.0026, 0.0026], "area_A2": 15.74, "weight": 1, "values": {"electron_barrier_eV": 0.202, "hole_barrier_eV": 0.532, "work_function_of_slab_underside_eV": 4.336, "vacuum_level_change_on_adding_sheet_eV": 0.29, "rigid_work_of_separation_J_per_m2": 0.281, "spacing_between_outer_planes_A": 3.589}, "largest_force_eV_per_A": 0.027, "structure_from_learned_potential": {"cell_A": [[4.263, 0.0, 0.0], [-2.132, 3.692, 0.0], [0.0, 0.0, 32.137]], "symbols": ["Sb", "Sb", "Te", "Te", "Te", "C", "C", "C", "C", "C", "C", "C", "C", "C", "C", "C", "C", "C", "C", "C", "C", "C", "C"], "positions_A": [[2.164, 3.691, 19.446], [2.155, 6.149, 23.426], [4.291, 4.924, 21.433], [2.156, 3.692, 25.137], [2.162, 6.154, 17.747], [1.452, 0.005, 14.198], [3.584, 1.235, 14.198], [1.453, 2.466, 14.198], [2.873, 2.466, 14.197], [2.873, 0.005, 14.197], [0.742, 1.235, 14.198], [0.0, 0.0, 10.654], [2.132, 1.231, 10.654], [0.0, 2.461, 10.654], [2.842, 0.0, 10.654], [0.711, 1.231, 10.654], [2.842, 2.461, 10.654], [0.0, 0.0, 7.0], [2.132, 1.231, 7.0], [0.0, 2.461, 7.0], [1.421, 2.461, 7.0], [1.421, 0.0, 7.0], [-0.711, 1.231, 7.0]]}, "structure_after_dft": {"cell_A": [[4.263, 0.0, 0.0], [-2.132, 3.692, 0.0], [0.0, 0.0, 32.137]], "symbols": ["Sb", "Sb", "Te", "Te", "Te", "C", "C", "C", "C", "C", "C", "C", "C", "C", "C", "C", "C", "C", "C", "C", "C", "C", "C"], "positions_A": [[2.156, 3.685, 19.29], [2.16, 6.148, 23.276], [4.29, 4.915, 21.284], [2.16, 3.684, 24.97], [2.157, 6.145, 17.586], [1.452, 0.014, 13.998], [3.584, 1.244, 13.998], [1.453, 2.475, 13.998], [2.873, 2.475, 13.997], [2.873, 0.014, 13.997], [0.742, 1.245, 13.996], [0.0, 0.0, 10.673], [2.132, 1.231, 10.673], [0.0, 2.461, 10.673], [2.842, 0.0, 10.673], [0.711, 1.231, 10.673], [2.842, 2.461, 10.673], [0.0, 0.0, 7.304], [2.132, 1.231, 7.304], [0.0, 2.461, 7.304], [1.421, 2.461, 7.304], [1.421, 0.0, 7.304], [-0.711, 1.231, 7.304]]}}], "notes_on_the_results": {"notes": ["the learned potential slid the contact's top layer out of its crystal's stacking, and DFT left it 1.4 Å out without trying the crystal's own, so the barriers and the step in the vacuum level include any change that this makes in the contact"]}, "run_times": ["starting structure from the learned potential PET-MAD (23 atoms): 39 s on 16 vCPUs (AMD EPYC).", "r²SCAN+rVV10 relaxation in our DFT code (23 atoms): 74 s on 16 vCPUs (AMD EPYC).", "r²SCAN+rVV10 single point in our DFT code (23 atoms): 92 s on 16 vCPUs (Intel Xeon).", "r²SCAN+rVV10 single points on the whole and its two parts in our DFT code (23 atoms): 29 s on 16 vCPUs (AMD EPYC)."]}